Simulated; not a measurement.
{"guest": "Pt", "face": "MnP-type RhSi(011)", "about": "Pt in place of Rh, from the face inwards. That bears on whether it gathers at the face of a growing film of RhSi, or is buried in it. The face was cut from the crystal with a = 5.57, b = 3.11, c = 6.39 Å, with Si outermost.", "method": "Plane-wave PAW DFT in VASP 6.6.1, with its usual datasets at 450 eV. rev-vdW-DF2 made the structures, from the proposals of the learned potential PET-MAD. RPBE, BEEF-vdW and r²SCAN+rVV10 are single points on those, with all lengths scaled to each one's own lattice. The face is an ideal one, in a small cell with no other defect, and energies are electronic unless they say otherwise. The slab is Rh32Si32, 9.8 Å thick with its lowest 20 atoms held, in a cell of 0.79 nm² by 23.6 Å. Its k-mesh is 3×3 for structures and 4×4 shifted for energies, which are extrapolated from a Gaussian smearing of 0.2 eV, and have a dipole correction. The slab's runs have no spin, and each state was tested for a magnet from one start in rev-vdW-DF2. Against rev-vdW-DF2's, lengths are +0.8% in RPBE, +0.5% in BEEF-vdW, -0.5% in r²SCAN+rVV10. The guest is counted from solid Pt, and the atom that it replaces from solid Rh, which needn't be in equilibrium with this compound.", "search": "One Rh atom was replaced in each of 3 of its planes. At each site, PET-MAD relaxed 32 starts up to 1.5 Å off the site, and DFT the lowest one or two that stayed within 2.4 Å of it and left the other atoms on theirs. Any structure in which whole planes of the film had slid was set aside, even if lower, since these values are for the unfaulted film. The guest may be lower between the atoms, on top of the face, or where a neighbour has filled the site, none of which is sought here, and nor is any barrier.", "known_errors": ["Our check against measurements, mostly quoted ones, had only lone atoms in pure metals, with no halogen and only two on a lattice site. It added the interstitials' zero-point energies. For the deepest H's energy against the enthalpy of solution in the bulk, in 14 cases (H), rev-vdW-DF2 was off by a mean 0.11 eV (24% of their mean size), and by 21% in the changes between them, which met our mark. The first figure is 42% in RPBE, 52% in BEEF-vdW and 23% in r²SCAN+rVV10. For the face's state against the deepest, beside the enthalpy of segregation, in 15 cases (C, S, Si and H), rev-vdW-DF2 was off by a mean 0.29 eV (23% of their mean size), and by 56% in the changes between them, which missed our mark. The first figure is 25% in RPBE, 25% in BEEF-vdW and 30% in r²SCAN+rVV10. Those on a lattice site were off by 0.70 eV (50%) and 0.75 eV (79%), against measurements that we had marked beforehand as weak.", "In random samples, the differences between a case's states and tops moved by a mean 0.01 eV (1% of their mean size) and at most 0.10 eV, in 174 cases, with two more k-points each way in rev-vdW-DF2. Lone atoms' formation energies then moved by a mean 0.01 eV (1% of their mean size) and at most 0.14 eV, in 171 cases. The Bader charges' grid wasn't tested.", "Our DFT code, a second code with its own datasets, differed on the energies between states and tops by a mean 0.02 eV (1% of their mean size) and at most 0.14 eV, in 122 cases, and in r²SCAN+rVV10 by a mean 0.02 eV (1% of their mean size) and at most 0.15 eV, in 122 cases. It didn't repeat the formation energies.", "On lattice sites, a larger slab moved those differences in rev-vdW-DF2 by a mean 0.11 eV (13% of their mean size) and at most 0.53 eV, in 18 cases, and the formation energies by a mean 0.09 eV (5% of their mean size) and at most 0.59 eV, in 20 cases.", "Between the atoms, a larger slab moved those differences in rev-vdW-DF2 by a mean 0.08 eV (4% of their mean size) and at most 0.37 eV, in 9 cases, and the formation energies by a mean 0.05 eV (4% of their mean size) and at most 0.20 eV, in 9 cases.", "With three times the starts, on the same potential, 1 of 119 states and 1 of 15 tops were new or over 0.05 eV lower."], "sites": [{"site_under_the_outermost_atoms_Å": 0.5, "the_guest_lies": "in the site", "formation_energy_eV": {"rev-vdW-DF2": -0.08, "RPBE": -0.08, "BEEF-vdW": -0.02, "r²SCAN+rVV10": -0.1, "range": "0.08 eV, of values near zero", "signs": "too near zero to tell"}, "energy_over_that_at_3.3_Å_eV": {"rev-vdW-DF2": -0.2, "RPBE": -0.2, "BEEF-vdW": -0.21, "r²SCAN+rVV10": -0.21, "range": "0.01 eV, 5% of their mean size", "signs": "agree"}, "in_rev-vdW-DF2": {"move_off_the_site_Å": 0.06, "height_over_the_clean_face's_outermost_atoms_Å": -0.49, "nearest_neighbours_Å": {"Si": [2.43, 2.43, 2.43, 2.44, 2.5], "Rh": [2.8, 2.87]}, "bader_charge_e": -1.17, "largest_move_of_a_film_atom_Å": 0.09, "it_and_its_neighbours_Å": "Pt 0.00 0.00 -0.49; Si 0.99 -2.15 0.04; Si -0.17 2.25 -1.39; Si -2.31 -0.52 0.06; Si -0.25 -1.21 -2.59; Si 2.30 -0.45 -1.38; Rh -1.24 -2.50 -0.75; Rh 2.17 1.86 -0.73"}}, {"site_under_the_outermost_atoms_Å": 0.8, "the_guest_lies": "in the site", "formation_energy_eV": {"rev-vdW-DF2": -0.1, "RPBE": -0.1, "BEEF-vdW": -0.04, "r²SCAN+rVV10": -0.14, "range": "0.10 eV, of values near zero", "signs": "agree"}, "energy_over_that_at_3.3_Å_eV": {"rev-vdW-DF2": -0.22, "RPBE": -0.22, "BEEF-vdW": -0.23, "r²SCAN+rVV10": -0.25, "range": "0.03 eV, 13% of their mean size", "signs": "agree"}, "in_rev-vdW-DF2": {"move_off_the_site_Å": 0.16, "height_over_the_clean_face's_outermost_atoms_Å": -0.63, "nearest_neighbours_Å": {"Si": [2.42, 2.42, 2.45, 2.48, 2.59], "Rh": [2.8, 2.85]}, "bader_charge_e": -1.07, "largest_move_of_a_film_atom_Å": 0.11, "it_and_its_neighbours_Å": "Pt 0.00 0.00 -0.63; Si -2.26 0.51 0.07; Si 2.27 0.45 -1.36; Si 0.12 -2.34 0.07; Si -0.95 2.16 -1.40; Si -1.09 -1.35 -2.56; Rh -2.13 -1.81 -0.49; Rh 1.28 2.55 -0.49"}}, {"site_under_the_outermost_atoms_Å": 3.3, "the_guest_lies": "in the site", "formation_energy_eV": {"rev-vdW-DF2": 0.12, "RPBE": 0.12, "BEEF-vdW": 0.19, "r²SCAN+rVV10": 0.11, "range": "0.08 eV, 59% of their mean size", "signs": "agree"}, "in_rev-vdW-DF2": {"move_off_the_site_Å": 0.06, "height_over_the_clean_face's_outermost_atoms_Å": -3.29, "nearest_neighbours_Å": {"Si": [2.43, 2.47, 2.48, 2.5, 2.53, 2.62], "Rh": [2.82, 2.83, 2.96]}, "bader_charge_e": -1.13, "largest_move_of_a_film_atom_Å": 0.14, "it_and_its_neighbours_Å": "Pt 0.00 0.00 -3.29; Si 1.18 0.42 -5.37; Si 2.29 -0.46 -2.47; Si -0.10 2.35 -2.49; Si 0.99 -2.10 -4.24; Si -2.30 -0.43 -4.24; Si -1.03 -1.35 -1.29; Rh 2.12 1.85 -3.49; Rh -1.29 -2.51 -3.49; Rh -1.10 0.97 -0.72"}}], "run_times": ["rev-vdW-DF2 single points on a crystal at several volumes in VASP, 3 runs (1 to 8 atoms): 353 to 872 s each on 16 vCPUs (AMD EPYC, Intel Xeon).", "RPBE single points on a crystal at several volumes in VASP, 3 runs (1 to 8 atoms): 21 to 295 s each on 16 vCPUs (AMD EPYC, Intel Xeon).", "BEEF-vdW single points on a crystal at several volumes in VASP, 3 runs (1 to 8 atoms): 242 to 846 s each on 16 vCPUs (AMD EPYC, Intel Xeon).", "r²SCAN+rVV10 single points on a crystal at several volumes in VASP, 3 runs (1 to 8 atoms): 82 to 819 s each on 16 vCPUs (AMD EPYC).", "a search with the learned potential PET-MAD, 4 runs (64 atoms): 34 to 46 s each on 16 vCPUs (AMD EPYC, Intel Xeon).", "rev-vdW-DF2 relaxation of a slab in VASP, with the learned potential PET-MAD choosing the steps, 5 runs (64 atoms): 765 to 981 s each on 16 vCPUs (AMD EPYC, Intel Xeon).", "rev-vdW-DF2 single point on a slab in VASP, with Bader's charges by critic2, 4 runs (64 atoms): 483 to 755 s each on 16 vCPUs (AMD EPYC, Intel Xeon).", "RPBE, BEEF-vdW and r²SCAN+rVV10 single points on a slab in VASP, 4 runs (64 atoms): 2,075 to 3,569 s each on 16 vCPUs (AMD EPYC).", "rev-vdW-DF2 test for spin in VASP, 4 runs (64 atoms): 1,590 to 1,870 s each on 16 vCPUs (AMD EPYC, Intel Xeon)."]}